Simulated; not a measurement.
{"formula": "YSc3Se6", "space_group": "P2_1/m", "property": "point defect", "of": {"defect": "Zr on Y's site"}, "method": {"name": "HSE06 supercell at one k-point, with the atoms held where r²SCAN left them after a search in PBEsol, and corrected for its size", "program": "VASP 6.6.1, with our DFT code for the band gap and the permittivities, and pydefect 0.10.1 for the correction"}, "notes": ["Charges from +1 to −1 were calculated, in a supercell of 60 atoms whose images lie 11.4 Å apart. There, at one mean-value k-point, away from Γ, VASP relaxed ten defect structures with PBEsol, and then, with r²SCAN, the best at each charge that the defect held. A relaxation stops, often at its first step in the second functional, once it is predicted to gain under 4 meV more in the first or 8 meV in the second, and that gain is counted. One that runs out of steps may have up to 50 meV left. The size correction (after Kumagai and Oba) uses a static permittivity of 18 to 22 by axis.", "Only the nearest neighbours are listed, so longer bonds may be left out."], "caution": "Some of these results are doubtful; see the notes after them.", "values": {"host_band_gap_eV": 1.17, "stable_charges": [1, 0], "transition_levels": [{"charges": "+1/0", "above_valence_band_eV": null, "below_conduction_band_eV": null}]}, "structure": {"cell": {"a": 11.561, "b": 3.909, "c": 11.381, "beta": 112.37}, "sites": [["Y", "2e", 0.0491, 0.25, 0.2056], ["Sc", "2e", 0.1662, 0.25, 0.5957], ["Sc", "2e", 0.437, 0.25, 0.338], ["Sc", "2e", 0.7058, 0.25, 0.9802], ["Se", "2e", 0.1064, 0.25, 0.9684], ["Se", "2e", 0.3923, 0.25, 0.5616], ["Se", "2e", 0.4534, 0.25, 0.113], ["Se", "2e", 0.7418, 0.25, 0.757], ["Se", "2e", 0.7911, 0.25, 0.2385], ["Se", "2e", 0.9264, 0.25, 0.5878]], "relaxed_in": "r²SCAN", "starting_structure": "a calculated one from the Alexandria database"}, "ground_state": {"method": "r²SCAN", "program": "our DFT code", "energy_above_hull_meV_per_atom": 38, "magnetic_order": "none"}, "notes_on_the_results": {"notes": ["VASP then ran HSE06 on two of the defect's structures and on the perfect cell, with the atoms held. Those are the states that were stable in r²SCAN or might become so, with any other spin that lay lowest in PBEsol but that neither of the two could hold, and the hybrid hasn't tested any other charge. The valence-band top is the perfect cell's highest level, moved by r²SCAN's step from its k-point to the true top, and the gap of 1.2 eV is HSE06's by our DFT code.", "A carrier is widely spread in the hybrid. In so small a cell its exchange with itself and the size correction then make its level too deep, so that isn't settled.", "As the Fermi level rises through the gap, the defect's charge goes from +1 to 0. (+1/0) isn't settled, and came out 0.99 eV above the valence-band top and 0.18 eV below the conduction-band bottom. No negative state was found to be stable in the gap.", "Counting from the valence-band top, the study from r²SCAN's energies, in the same gap, has (+1/0) at 1.09 eV.", "At a charge of +1, it has 8 Se at 2.74 to 2.99 Å, where Y had 8 Se at 2.87 to 3.14 Å. At a charge of 0, with one unpaired electron and 68% of the atoms' spin on one Zr, it has 8 Se at 2.80 to 2.98 Å, where Y had 8 Se at 2.87 to 3.14 Å.", "At a charge of 0 a carrier has a wide orbital, which in so small a cell gains up to 0.09 eV too much by exchange with itself, so it may be bound that much less.", "Where Zr has a partly filled d or f shell, its levels are less sure, since its structures and spins come from semilocal functionals, and a hybrid too can misplace such a shell. At a charge of −1 the extra electrons spread widely from each of the search's usual starting structures that settled in PBEsol, whose conduction band lies too low. So four distorted starting structures were relaxed again at a k-point where that band lies 0.47 eV higher. None gave a settled structure with those electrons localised in the gap. A DX centre isn't ruled out.", "The remaining notes are on the crystal's structure and ground state.", "At its size, the gap in r²SCAN is typically 20 to 40% too narrow, by our tests, and can be under half the real one."], "on_the_method": {"known_error": "Twenty donors' levels were 0.13 eV from measured ones on average, but the eight deeper than 0.1 eV were 0.3 off and the worst 1.2."}}, "run_times": {"this_property": ["Our DFT code, r²SCAN single point (20 atoms, 24 k-points): 44 s on 4 vCPUs (Intel Xeon).", "Our DFT code, HSE06 single point (20 atoms, 48 k-points): 3.9 min on 32 vCPUs (Intel Xeon).", "Our DFT code, r²SCAN single point with band energies (20 atoms, 48 k-points, bands at 4 k-points): 11 s on 16 vCPUs (AMD EPYC).", "Our DFT code, r²SCAN DFPT Γ-point phonons, permittivity and Born charges with their ground state (20 atoms, 90 k-points, further k-points of its own for the field's response): 5.5 min on 16 vCPUs (AMD EPYC).", "pydefect, finite-size charge corrections, 10 runs: 2 to 3 s each on 4 vCPUs, summing to 23 s.", "Its runs, timed or not, include those on the perfect crystal, and the semilocal search for the defect's structures."]}}